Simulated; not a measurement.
{"formula": "Li3MnTi2Se6", "space_group": "P-1", "property": "effective masses", "method": {"name": "r²SCAN without spin–orbit coupling or phonons, as the bare bands' conductivity masses, averaged over each edge's carriers at 300 K", "program": "The DFT code and BoltzTraP2 26.3.1", "known_error": "We have no test on magnets, whose masses depend strongly on the functional."}, "notes": ["A carrier's mass is the harmonic mean over directions.", "The distance to the next band is the least at one k-point, among the states within 0.1 eV of the edge.", "The moments are held in their order, which a real crystal may have lost at 300 K. Another order, even of nearly the same energy, can halve or double a heavy mass.", "The remaining notes are on the crystal's structure and ground state.", "r²SCAN can choose the wrong magnetic order, or give one to a crystal that really has none."], "caution": "Some of these results are doubtful; see the notes after them.", "structure": {"cell": {"a": 6.468, "b": 6.468, "c": 6.72, "alpha": 71.08, "beta": 80.99, "gamma": 60.41}, "sites": [["Li", "1a", 0, 0, 0], ["Li", "2i", 0.3221, 0.3538, 0.0011], ["Mn", "1g", 0, 0.5, 0.5], ["Ti", "2i", 0.3475, 0.8465, 0.5009], ["Se", "2i", 0.0012, 0.2328, 0.2703], ["Se", "2i", 0.3423, 0.0759, 0.7466], ["Se", "2i", 0.3433, 0.576, 0.2712]], "relaxed_in": "r²SCAN", "starting_structure": "a calculated one from the Alexandria database"}, "values": {"electron_mass_mₑ": 1.6, "electron_masses_by_direction_mₑ": {"at 12° from [1−10]": 0.86, "at 16° from [11−1]": 1.9, "at 12° from [011]": 6.9}, "electron_density_of_states_mass_mₑ": 2.0, "effective_density_of_conduction_states_at_300_K_per_cm3": 7.3e+19, "distance_to_the_next_conduction_band_of_its_spin_eV": 0.02, "hole_mass_mₑ": 2.0, "hole_masses_by_direction_mₑ": {"at 9° from [110]": 0.88, "at 6° from [1−1−1]": 4.1, "at 14° from [1−11]": 12}, "hole_density_of_states_mass_mₑ": 3.9, "effective_density_of_valence_states_at_300_K_per_cm3": 1.9e+20, "distance_to_the_next_valence_band_of_its_spin_eV": 0.21}, "ground_state": {"method": "r²SCAN", "program": "dft", "energy_above_hull_meV_per_atom": 17, "magnetic_order": "antiferromagnetic"}, "notes_on_the_results": {"notes": ["The gap of these bands, 0.40 eV, is well under HSE06's, 1.21, but HSE06 can overstate the gaps of such compounds, so either may be the nearer.", "The real crystal may be a metal, without these band edges.", "The magnetic cell is twice as large as the crystal's primitive cell. That folds the bands, so the next band can be the same one, brought from another wavevector.", "The remaining notes are on the crystal's structure and ground state.", "The crystal's relaxation began in space group C2/m with 12 atoms in the primitive cell, and didn't keep that symmetry.", "Without a U, the gap in r²SCAN of a compound with moments on an open d shell can be several times too narrow."]}, "run_times": {"this_property": ["r²SCAN single point with band energies, 6 runs (24 atoms, 90 k-points, spin-polarised): from 30 s (bands at 1 k-point) to 4.0 min (bands at 320 k-points) on 16 vCPUs (Intel Xeon), summing to 11 min.", "BoltzTraP2, band interpolation and Boltzmann transport (24 atoms, 16 bands, 584 irreducible k-points): 8 s on 4 vCPUs (Intel Xeon).", "Together these used 3.0 vCPU-hours."]}}